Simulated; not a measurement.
{"formula": "Zr3N2", "space_group": "Immm", "property": "band gap", "method": {"name": "HSE06, without phonons or spin–orbit coupling", "program": "dft", "known_error": "In our tests HSE06 closed several narrow gaps, of up to 0.3 eV, and an optical one of 0.75 eV. A zero can also be false where the real crystal has a lower symmetry."}, "notes": ["The calculation keeps the crystal's symmetry, so it could miss a gap that needs orbitals or charges to order, or atoms to pair."], "structure": {"cell": {"a": 3.277, "b": 4.512, "c": 9.909}, "sites": [["Zr", "2a", 0, 0, 0], ["Zr", "4i", 0, 0, 0.3195], ["N", "4j", 0.5, 0, 0.1632]], "relaxed_in": "r²SCAN", "starting_structure": "a calculated one from the Open Quantum Materials Database"}, "values": {"band_gap_eV": 0.0}, "ground_state": {"method": "r²SCAN", "program": "dft", "energy_above_hull_meV_per_atom": 9, "band_gap_eV": 0.0, "magnetic_order": "none"}, "run_times": {"this_property": ["HSE06 single point with band energies (5 atoms, 243 k-points, bands at 7 k-points): 72 s on 16 vCPUs (AMD EPYC)."]}}